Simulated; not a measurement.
{"formula": "Al(OH)2Br·2H2O", "space_group": "C2/c", "property": "effective masses", "method": {"name": "r²SCAN+rVV10 without spin–orbit coupling or phonons, as the bare bands' conductivity masses, averaged over each edge's carriers at 300 K", "program": "The DFT code and BoltzTraP2 26.3.1", "known_error": "We have no test on bands as narrow as its holes', whose masses depend strongly on the functional, and whose real carriers often hop as small polarons, while in our tests the electrons' masses of 12 semiconductors were 8% off HSE06's."}, "notes": ["A carrier's mass is the harmonic mean over directions.", "The distance to the next band is the least at one k-point, among the states within 0.1 eV of the edge.", "Coordinates of k are in the reciprocal axes of the conventional cell.", "The remaining notes are on the crystal's structure and ground state.", "The gap in r²SCAN+rVV10 is typically 20 to 30% too narrow, by our tests."], "caution": "Some of these results are doubtful; see the notes after them.", "values": {"electron_mass_mₑ": 0.44, "electron_masses_by_direction_mₑ": {"at 3° from [10−1]": 0.42, "at 23° from the normal to the ab plane": 0.45, "along b": 0.47}, "electron_density_of_states_mass_mₑ": 0.44, "effective_density_of_conduction_states_at_300_K_per_cm3": 7.3e+18, "conduction_bottom_at": "Γ", "distance_to_the_next_conduction_band_eV": 2.31, "hole_mass_mₑ": 15, "hole_masses_by_direction_mₑ": {"at 6° from the normal to the bc plane": 12, "along b": 14, "at 6° from c": 25}, "hole_density_of_states_mass_mₑ": 15, "effective_density_of_valence_states_at_300_K_per_cm3": 1.4e+21, "valence_top_at": "near k = (0.26, 0, −0.19)", "distance_to_the_next_valence_band_eV": 0.0}, "structure": {"cell": {"a": 9.068, "b": 13.169, "c": 5.142, "beta": 122.93}, "sites": [["Al", "4e", 0, 0.0502, 0.25], ["O", "8f", 0.1312, 0.0403, 0.6764], ["O", "8f", 0.1448, 0.1639, 0.2708], ["H", "8f", 0.0902, 0.2162, 0.1094], ["H", "8f", 0.2387, 0.0741, 0.8272], ["H", "8f", 0.2424, 0.3507, 0.7038], ["Br", "4e", 0, 0.6553, 0.25]], "relaxed_in": "r²SCAN+rVV10", "starting_structure": "a calculated one from the Alexandria database"}, "ground_state": {"method": "r²SCAN+rVV10", "program": "dft", "energy_above_hull_meV_per_atom": 3, "magnetic_order": "none"}, "notes_on_the_results": {"notes": ["HSE06 puts the valence top at Γ, so the holes' masses may differ from these.", "With spin–orbit coupling the valence top is at Γ, so the holes' masses may differ from these."]}, "run_times": {"this_property": ["r²SCAN+rVV10 single point with band energies, 6 runs (24 atoms, 45 k-points): from 7 s (bands at 63 k-points) to 16 s (bands at 320 k-points) on 16 vCPUs, summing to 70 s.", "r²SCAN+rVV10 single point with band energies (24 atoms, 45 k-points, bands at 1 k-point): 14 s on 4 vCPUs (Intel Xeon).", "BoltzTraP2, band interpolation and Boltzmann transport (24 atoms, 9 bands, 615 irreducible k-points): 22 s on 4 vCPUs (Intel Xeon).", "Together these used 21 vCPU-minutes."]}}